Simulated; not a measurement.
{"formula": "Cu2Zn(SO3)2·2H2O", "space_group": "P2_1/c", "property": "electric field gradients and quadrupole couplings", "method": {"name": "r²SCAN", "program": "dft", "known_error": "In our tests on 74 crystals, 83 quadrupole couplings of various elements lay typically 10% from the measured ones, and within 25% four times in five, though small ones can be far off."}, "notes": ["The gradients are for atoms at rest. Vzz is the tensor's principal value of largest size. A coupling is the size of eQVzz/h, for the isotope's tabulated quadrupole moment Q (Stone, IAEA, INDC(NDS)-0833, 2021). A site's number counts its element's sites in the structure's order.", "Our tests had no ²H. Where water or a CH₃, NH₃ or NH₄ group turns, a measured coupling is an average, and can be far smaller.", "The remaining notes are on the crystal's structure and ground state.", "r²SCAN binds monovalent Cu in oxides too weakly against divalent Cu and the metal, by about 0.1 eV for each Cu atom in our test against measurement. So it makes Cu₂O unstable against CuO and Cu, though the real one is stable.", "r²SCAN puts Cu's and Ag's filled d levels too high, so such a compound's gap is typically 0.8 to 1.5 eV too narrow, and can close."], "caution": "Some of these results are doubtful; see the notes after them.", "values": {"sites": {"Cu": {"Vzz_1e21_V_per_m2": 2.7, "asymmetry": 0.87, "Vzz_axis": "at 84° to its shortest bond (to S)", "isotope": "63Cu", "quadrupole_coupling_size_MHz": 14.4, "highest_NQR_line_MHz": 8.04}, "Zn": {"Vzz_1e21_V_per_m2": -5.18, "asymmetry": 0.4, "isotope": "67Zn", "quadrupole_coupling_size_MHz": 15.3, "highest_NQR_line_MHz": 4.45}, "H1": {"Vzz_1e21_V_per_m2": 3.88, "asymmetry": 0.11, "isotope": "2H", "quadrupole_coupling_size_MHz": 0.268, "highest_NQR_line_MHz": 0.208}, "H2": {"Vzz_1e21_V_per_m2": 3.23, "asymmetry": 0.12, "isotope": "2H", "quadrupole_coupling_size_MHz": 0.223, "highest_NQR_line_MHz": 0.174}, "S": {"Vzz_1e21_V_per_m2": -15.0, "asymmetry": 0.04, "isotope": "33S", "quadrupole_coupling_size_MHz": 25.2, "highest_NQR_line_MHz": 12.6}, "O1": {"Vzz_1e21_V_per_m2": 13.4, "asymmetry": 0.36, "isotope": "17O", "quadrupole_coupling_size_MHz": 8.32, "highest_NQR_line_MHz": 2.44}, "O2": {"Vzz_1e21_V_per_m2": 13.0, "asymmetry": 0.33, "isotope": "17O", "quadrupole_coupling_size_MHz": 8.04, "highest_NQR_line_MHz": 2.36}, "O3": {"Vzz_1e21_V_per_m2": 13.0, "asymmetry": 0.17, "isotope": "17O", "quadrupole_coupling_size_MHz": 8.06, "highest_NQR_line_MHz": 2.4}, "O4": {"Vzz_1e21_V_per_m2": -12.8, "asymmetry": 0.76, "isotope": "17O", "quadrupole_coupling_size_MHz": 7.93, "highest_NQR_line_MHz": 2.18}}}, "structure": {"cell": {"a": 5.607, "b": 7.781, "c": 9.621, "beta": 123.03}, "sites": [["Cu", "4e", 0.1924, 0.1202, 0.4521], ["Zn", "2a", 0, 0, 0], ["H", "4e", 0.504, 0.6109, 0.6253], ["H", "4e", 0.4757, 0.5873, 0.3545], ["S", "4e", 0.1274, 0.632, 0.8644], ["O", "4e", 0.0404, 0.242, 0.5851], ["O", "4e", 0.0491, 0.1424, 0.825], ["O", "4e", 0.3999, 0.731, 0.9244], ["O", "4e", 0.4302, 0.5147, 0.6551]], "relaxed_in": "r²SCAN", "starting_structure": "a measured one from the Crystallography Open Database"}, "ground_state": {"method": "r²SCAN", "program": "dft", "energy_above_hull_meV_per_atom": 89, "magnetic_order": "none"}, "notes_on_the_results": {"notes": ["By Löwdin's projections, Cu's d orbitals hold 9.77 electrons, and dxy + dx²−y² − (dxz + dyz)/2 − dz² is −0.06, with z along the axis of Vzz. These counts move charge from anions to cations, so they compare only between sites with like neighbours, and to about 0.03 electron. A positive imbalance makes Vzz more positive, but uneven p orbitals, which aren't counted, often outweigh it.", "Where the asymmetry is near 1, Vzz's sign and axis say little."]}, "run_times": {"this_property": ["r²SCAN single point with electric field gradients (34 atoms, 112 k-points): 16 s on 16 vCPUs (Intel Xeon).", "r²SCAN single point (34 atoms, 112 k-points): 20 s on 16 vCPUs (AMD EPYC).", "Together these used 9.6 vCPU-minutes."]}}